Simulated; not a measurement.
{"formula": "Ir3Sn4", "space_group": "R-3m", "property": "Mössbauer parameters", "of": {"nucleus": "193Ir"}, "method": {"name": "r²SCAN", "program": "dft", "known_error": "These runs use's own PAW data, which differ from the ground state's."}, "notes": ["Spin–orbit coupling is left out, which can move the gradients at and beside Ir and Sn. In our tests it moved some heavy elements' by next to nothing, and Bi's in Bi₂Se₃ by over half."], "structure": {"cell": {"a": 4.168, "c": 28.382}, "sites": [["Ir", "3a", 0, 0, 0], ["Ir", "6c", 0, 0, 0.097], ["Sn", "6c", 0, 0, 0.1985], ["Sn", "6c", 0, 0, 0.3788]], "relaxed_in": "r²SCAN", "starting_structure": "a calculated one from the Alexandria database"}, "values": {"sites": {"Ir1": {"isomer_shift_mm_per_s": -0.28, "quadrupole_splitting_mm_per_s": -4.11, "Vzz_1e21_V_per_m2": -26.7, "asymmetry": 0, "Vzz_axis": "along c (towards a neighbouring Ir)"}, "Ir2": {"isomer_shift_mm_per_s": 0.0, "quadrupole_splitting_mm_per_s": -3.68, "Vzz_1e21_V_per_m2": -23.8, "asymmetry": 0, "Vzz_axis": "along c (along its bonds to Ir and Sn)"}}, "mean_isomer_shift_mm_per_s": -0.09}, "ground_state": {"method": "r²SCAN", "program": "dft", "energy_above_hull_meV_per_atom": 30, "magnetic_order": "none"}, "notes_on_the_results": {"notes": ["The parameters are for atoms at rest. Velocities are for the γ ray of 73 keV. The splitting has the sign of eQVzz, for the ground level's tabulated quadrupole moment Q of +751 mb (Stone, IAEA, INDC(NDS)-0833, 2021). A site's number counts its element's sites in the structure's order.", "By Löwdin's projections in the DFT code, Ir1's d orbitals hold 8.20 electrons, and dxy + dx²−y² − (dxz + dyz)/2 − dz² is +0.16, with z along the axis of Vzz; Ir2's d orbitals hold 8.22 electrons, and dxy + dx²−y² − (dxz + dyz)/2 − dz² is +0.09, with z along the axis of Vzz. These counts move charge from anions to cations, so they compare only between sites with like neighbours, and to about 0.03 electron. A positive imbalance makes Vzz more positive, but uneven p orbitals, which aren't counted, often outweigh it.", "The isomer shift is against Ir metal, from the density at the nucleus by a straight line that is fitted to the measured shifts of 7 sites. So few sites make the known error itself unsure, and five of them are complex ions, which we calculated in salts of our own choice."]}, "run_times": {"this_property": ["r²SCAN single point with electric field gradients (7 atoms, 3,267 k-points): 36 s on 4 vCPUs (Intel Xeon).", "r²SCAN single point with electric field gradients on a coarser k-mesh as a check (7 atoms, 1,350 k-points): 49 s on 4 vCPUs (Intel Xeon).", "r²SCAN single point (7 atoms, 722 k-points): 21 s on 4 vCPUs (AMD EPYC).", "Together these used 7.1 vCPU-minutes."]}}